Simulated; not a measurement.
{"formula": "Ca3Pt8Ag", "space_group": "R3m", "property": "relaxed structure and formation energy", "method": {"name": "r²SCAN", "program": "our DFT code", "known_error": "On alloys and other crystals with few anions or none in our tests, it missed measured formation enthalpies by 0.05 eV per atom and volumes by 1.5% on average. Its competing phases and elements may have used any of our builds. Put on one zero, their energies agreed within 0.13 meV per atom in nine of ten, but about one magnetic run in fifty ended in another state."}, "notes": ["A learned potential took the relaxation's first steps, and DFT finished it. No distortion of lower symmetry was looked for, except any that an order of spins or orbitals brings, so the crystal may be unstable against one.", "The values with spin–orbit coupling rest on a further run, with no atom moved. All the others leave it out. In our tests on six compounds, our DFT code and VASP differed by 0.01 eV per atom on average in the coupling's effect on the formation energy.", "The hull is built from a list of measured and predicted phases of these elements, in the same method. Most of those were relaxed by a learned potential and then loosely by DFT, which in a few left the potential's cell as it was.", "In our tests the cohesive energies of 22 transition metals missed by 0.4 eV per atom on average, and a compound carries its elements' errors in proportion.", "The states at the Fermi level are averaged over about 0.1 eV.", "A label such as Ca1 counts that element's sites, in the structure's order.", "The formation energy is relative to fcc Ca, fcc Pt and fcc Ag.", "Our list of phases has no other structure of this formula, so none was compared."], "values": {"formation_energy_eV_per_atom": -0.825, "energy_above_hull_meV_per_atom": 0, "cohesive_energy_eV_per_atom": 5.37, "band_gap_eV": 0.0, "states_at_fermi_level_per_eV_per_atom": 0.58, "unenhanced_sommerfeld_coefficient_mJ_per_K2_per_mol_of_atoms": 1.38, "density_g_per_cm3": 13.56, "volume_Å3_per_atom": 18.25, "magnetic_order": "none", "formation_energy_with_spin_orbit_eV_per_atom": -0.8, "band_gap_with_spin_orbit_eV": 0.0, "states_at_fermi_level_with_spin_orbit_per_eV_per_atom": 0.58, "dimensions_of_bonding": 3, "is_polar": true, "nearest_neighbours_Å": {"Pt–Pt": 2.68, "Ca–Pt": 3.05, "Pt–Ag": 3.09}, "neighbours": {"Ca1": "12 Pt (3 at 3.05, 3 at 3.13 and 6 at 3.20 Å), 3 Ag at 3.24 Å and 1 Ca at 3.39 Å", "Ca2": "12 Pt (9 at 3.15 and 3 at 3.17 Å) and 4 Ca (3 at 3.35 and 1 at 3.39 Å)", "Ca3": "12 Pt (6 at 3.07, 3 at 3.18 and 3 at 3.30 Å), 1 Ag at 3.19 Å and 3 Ca at 3.35 Å", "Pt1": "6 Pt (3 at 2.68 and 3 at 2.69 Å), 3 Ca at 3.13 Å and 3 Ag at 3.14 Å [icosahedron]", "Pt2": "6 Pt at 2.69 Å and 6 Ca (3 at 3.15 and 3 at 3.18 Å) [icosahedron]", "Pt3": "6 Pt (2 at 2.68 and 4 at 2.69 Å), 1 Ag at 3.09 Å and 5 Ca (2 at 3.15, 2 at 3.20 and 1 at 3.30 Å) [icosahedron]", "Pt4": "6 Pt (5 at 2.68 and 1 at 2.69 Å), 4 Ca (1 at 3.05, 2 at 3.07 and 1 at 3.17 Å) and 2 Ag at 3.17 Å [icosahedron]", "Ag": "12 Pt (3 at 3.09, 3 at 3.14 and 6 at 3.17 Å) and 4 Ca (1 at 3.19 and 3 at 3.24 Å)"}, "lowest_mixture_of_other_formulas": [{"formula": "CaPt2", "space_group": "Fd-3m", "share_of_atoms": 0.5, "formation_energy_eV_per_atom": -1.024, "structure_is_from": "the Materials Project"}, {"formula": "CaPt4Ag", "space_group": "F-43m", "share_of_atoms": 0.5, "formation_energy_eV_per_atom": -0.596, "structure_is_from": "Alexandria"}], "energy_above_that_mixture_meV_per_atom": -14}, "structure": {"cell": {"a": 5.368, "c": 26.331}, "sites": [["Ca", "3a", 0, 0, 0], ["Ca", "3a", 0, 0, 0.1288], ["Ca", "3a", 0, 0, 0.51], ["Pt", "3a", 0, 0, 0.3165], ["Pt", "3a", 0, 0, 0.8167], ["Pt", "9b", 0.1671, 0.8329, 0.3997], ["Pt", "9b", 0.1667, 0.8333, 0.9003], ["Ag", "3a", 0, 0, 0.6314]], "relaxed_in": "r²SCAN", "before_relaxation": {"source": "a calculated one from the Alexandria database", "space_group": "R3m", "cell": {"a": 5.42, "c": 26.446}, "sites": [["Ca", "3a", 0, 0, 0], ["Ca", "3a", 0, 0, 0.1285], ["Ca", "3a", 0, 0, 0.5103], ["Pt", "3a", 0, 0, 0.3165], ["Pt", "3a", 0, 0, 0.8167], ["Pt", "9b", 0.1669, 0.8331, 0.3998], ["Pt", "9b", 0.1668, 0.8332, 0.9002], ["Ag", "3a", 0, 0, 0.6316]]}}, "notes_on_the_results": {"notes": ["The relaxed crystal is itself among the listed phases, one from Alexandria.", "No lower state came from starting with parallel spins."]}, "run_times": {"relaxation_and_ground_state": ["The learned potential PET-MAD, first guess at the structure, which DFT may not use (12 atoms): 17 s on 4 vCPUs (AMD EPYC).", "Our DFT code, r²SCAN single point, 5 runs (12 atoms): from 13 s (49 k-points, spin-polarised) to 39 s (500 k-points) on 4 vCPUs (AMD EPYC), summing to 2.2 min.", "Our DFT code, r²SCAN relaxation, 2 runs (12 atoms): 11 s (196 k-points, 5 steps) and 19 s (500 k-points, 4 steps) on 16 vCPUs (AMD EPYC).", "Our DFT code, r²SCAN single point with band energies (12 atoms, 242 k-points, bands at 98 k-points): 18 s on 16 vCPUs (AMD EPYC).", "Our DFT code, r²SCAN single point with density of states (12 atoms, 108 k-points, 864-point k-mesh for the density of states): 13 s on 16 vCPUs (AMD EPYC).", "Our DFT code, r²SCAN+SOC single point with density of states (12 atoms, 108 k-points, 864-point k-mesh for the density of states): 49 s on 16 vCPUs (AMD EPYC).", "Together these used 39 vCPU-minutes."]}}